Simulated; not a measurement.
{"title": "SiH₂Cl₂(g) + H* → SiHCl₂* + H₂(g), at a surface Sn atom next to Ge on H-covered Ge(001)-2×1", "sort": "exchange with a surface group", "process": "epitaxy on Ge from the vapour, or its doping, pretreatment or contamination", "equation": "SiH₂Cl₂(g) + H* → SiHCl₂* + H₂(g)", "surface": "H-covered Ge(001)-2×1: rows of dimers, eight to a cell. Each dangling bond bears H. The site is the two atoms of one dimer (Sn and Ge), which each bear H. The step takes place at the first of those two atoms. In the equation, * marks a group on the surface.", "molecules": ["dichlorosilane"], "series": [{"series": "exchange with a surface group, as the reaction changes (crystal: Ge; face: (001)-2×1; cover of the other sites: H; at a surface Sn atom next to Ge)", "what_changes": "the reaction", "here": "SiH₂Cl₂(g) + H* → SiHCl₂* + H₂(g)"}, {"series": "exchange with a surface group, as the site's atoms change (reaction: SiH₂Cl₂(g) + H* → SiHCl₂* + H₂(g); crystal: Ge; face: (001)-2×1; cover of the other sites: H)", "what_changes": "the site's atoms", "here": "at a surface Sn atom next to Ge"}], "method": {"slab": "The slab has 7 atomic layers, and was built at the bulk's r²SCAN+rVV10 lattice constants. Its lowest two layers are held, as is the underside's ending of H. The top's reconstruction and cover were chosen, and weren't tested against others. For this record DFT relaxed all but the 64 held atoms of the slab's 160 (SnGe₁₁₁H₄₈), in a periodic cell of 16.00 by 16.00 Å at 90° (2.56 nm²) that is 27.5 Å high.", "dft": "Plane-wave PAW DFT in our DFT code, with a cutoff of 510 eV (around which the plane waves fade out), the single k-point (0.25, 0.25), Gaussian smearing of 0.02 eV and a dipole correction. Each gas is one molecule in a box, at the same cutoff. Structures were converged on r²SCAN+rVV10's own forces, to 0.03 eV/Å unless a doubt says otherwise, by our optimiser, in which a learned potential only chooses the next point. Each energy is then a single point with a search for lower electronic states, magnetic ones included. The values in HSE06-D3(BJ), rev-vdW-DF2, RPBE and ωB97M-V are such single points on r²SCAN+rVV10's structures, and not those methods' own minima or saddles. RPBE has no dispersion term, so can put a state that dispersion binds, as it does a large adsorbed molecule, far too high.", "search": "Paths were searched with the potential PET-MAD (PET-MAD-S 1.6, learned from r²SCAN without spin), with D3(BJ) added. From 2 choices of reacting atoms it relaxed 112 poses with the bonds half made, tried to climb from 21 of them to saddles, and drove the bonds from 10 other starts, and found 8 paths, repeats included. The choices were of these sorts: the two bonds swap partners; the molecule's Si atom gives one of its own H atoms to the leaving group, and takes the surface's. 3 of the lowest paths were then tried in DFT. The record gives one that runs downhill from the gas if there is one, and otherwise the lowest, preferring those without side reactions. Each saddle has a negative curvature in DFT, and was followed down on both sides. A lower path, or another reaction altogether, may exist. Any barrier between the gas and the path's start wasn't searched for in DFT.", "clusters": "A value “on a cluster” is the slab's in ωB97M-V, plus the named method's less ωB97M-V's on H12Cl2Ge3SiSn, which is cut from each structure around the reacting atoms, with H on its 8 cut bonds. A gas is its own cluster. Those runs are our DFT code's, all-electron and scalar-relativistic, with the functionals in x2c-TZVPPall with added diffuse functions, and with no counterpoise correction. CCSD(T) is on restricted Hartree–Fock orbitals, with a frozen core and frozen natural orbitals, in x2c-TZVPPall, and MP2 adds the step to x2c-QZVPPall with diffuse functions, without extrapolating. Whatever the cluster leaves out, such as most of a molecule's binding by dispersion, stays the hybrid's. As a test of the cut, the change from r²SCAN+rVV10 to ωB97M-V in the barrier differs by 0.02 eV between cluster and slab, or 1% of that value.", "zero_point_terms": "They are harmonic, from the vibrations of 11 atoms at and around the reacting bonds, with all the others held. Each is for r²SCAN+rVV10's own states, and needn't suit a method whose value is between others.", "warnings": "The optimiser's points go through the program's interface for dynamics, which can warn of a trajectory's energy whenever the search jumps to an unrelated structure. A real change of electronic state at a given structure shows against its single point, and is then listed as a doubt."}, "known_errors": ["This sort of step hasn't been checked against measurements. Where 17 of our saddles' energies from the gas were set against experiments, mostly for small molecules on silicon and metals, r²SCAN+rVV10 was off by 0.38 eV on average (70% of their mean size), and too low in 16. On the same structures the error was 0.30 eV (55%) in rev-vdW-DF2, 0.28 eV (51%) in RPBE.", "In 94 random steps of this kind, a second search with two to four times the tries found a path more than 0.1 eV lower, or one with no barrier, in 6, where barriers averaged 1.0 eV. Six slower ones hadn't ended, and neither search can find a mechanism that wasn't among its routes.", "On our structures, mostly of non-metals, VASP's single points repeated 133 of r²SCAN+rVV10's barriers to 0.008 eV on average (1% of their mean size), and 159 reaction energies to 0.012 eV (1%). A finer k-mesh moved such values by under 0.01 eV on average (under 1%), and by 0.17 eV at most.", "Energies are electronic ones, extrapolated to no smearing, with no zero-point, thermal or entropy terms and no spin–orbit coupling. They hold for this slab and coverage, and the slab's size wasn't varied for this case."], "doubts": ["Some of these results are doubtful; see the notes after them."], "reacting_bonds": {"site_and_mechanism": "the two bonds swap partners", "bonds_to_form": ["Si161–Sn11", "H164–H159"], "bonds_to_break": ["Si161–H164", "Sn11–H159"]}, "outcome": "One saddle was found on the path.", "values": [{"quantity": "barrier", "definition": "The energy of the saddle less that of intermediate 1.", "eV": {"r²SCAN+rVV10": 2.07, "CCSD(T) on a cluster": 2.48, "HSE06-D3(BJ)": 2.11, "rev-vdW-DF2": 1.98, "RPBE": 2.07, "ωB97M-V": 2.49}, "agreement": "The slab's 4 methods with dispersion span 0.51 eV, or 25% of r²SCAN+rVV10's value.", "zero_point_term_to_add_eV": {"r²SCAN+rVV10": -0.05}}, {"quantity": "saddle's energy from the gas", "definition": "The energy of the saddle less that of the reactants apart. It's negative where the saddle lies below the gas's level.", "eV": {"r²SCAN+rVV10": 1.8, "CCSD(T) on a cluster": 2.15, "HSE06-D3(BJ)": 1.71, "rev-vdW-DF2": 1.74, "RPBE": 2.32, "ωB97M-V": 2.15}, "agreement": "The slab's 4 methods with dispersion agree on the sign, and span 0.44 eV, or 24% of r²SCAN+rVV10's value. RPBE, without dispersion, has the same sign as r²SCAN+rVV10.", "zero_point_term_to_add_eV": {"r²SCAN+rVV10": -0.03}}, {"quantity": "reverse barrier", "definition": "The energy of the saddle less that of the path's end.", "eV": {"r²SCAN+rVV10": 2.29, "CCSD(T) on a cluster": 2.65, "HSE06-D3(BJ)": 2.37, "rev-vdW-DF2": 2.27, "RPBE": 2.33, "ωB97M-V": 2.63}, "agreement": "The slab's 4 methods with dispersion span 0.36 eV, or 16% of r²SCAN+rVV10's value.", "zero_point_term_to_add_eV": {"r²SCAN+rVV10": 0.02}}, {"quantity": "largest rise", "definition": "Each method's own largest rise from one state to a later one, between the reactants and the products, among the states that it calculated. In r²SCAN+rVV10 it's from intermediate 1 to the saddle.", "eV": {"r²SCAN+rVV10": 2.07, "CCSD(T) on a cluster": 2.48, "HSE06-D3(BJ)": 2.11, "rev-vdW-DF2": 1.98, "RPBE": 2.32, "ωB97M-V": 2.49}, "agreement": "The slab's 4 methods with dispersion span 0.51 eV, or 25% of r²SCAN+rVV10's value.", "zero_point_term_to_add_eV": {"r²SCAN+rVV10": -0.05}}, {"quantity": "adsorption energy", "definition": "The energy of intermediate 1 less that of the reactants apart. It's negative where the gas binds, before it reacts. Only places near the reacting sites were searched.", "eV": {"r²SCAN+rVV10": -0.27, "CCSD(T) on a cluster": -0.33, "HSE06-D3(BJ)": -0.4, "rev-vdW-DF2": -0.24, "RPBE": 0.25, "ωB97M-V": -0.34}, "agreement": "The slab's 4 methods with dispersion agree on the sign, and span 0.16 eV, or 59% of r²SCAN+rVV10's value. RPBE, without dispersion, has the opposite sign to r²SCAN+rVV10.", "zero_point_term_to_add_eV": {"r²SCAN+rVV10": 0.02}}, {"quantity": "reaction energy", "definition": "The energy of the products apart less that of the reactants apart. It's negative where the step releases energy. The surface after was relaxed from this path's end, and may not be in its lowest form.", "eV": {"r²SCAN+rVV10": -0.43, "CCSD(T) on a cluster": -0.43, "HSE06-D3(BJ)": -0.58, "rev-vdW-DF2": -0.47, "RPBE": -0.05, "ωB97M-V": -0.4}, "agreement": "The slab's 4 methods with dispersion agree on the sign, and span 0.18 eV, or 42% of r²SCAN+rVV10's value. RPBE, without dispersion, has the same sign as r²SCAN+rVV10.", "zero_point_term_to_add_eV": {"r²SCAN+rVV10": -0.11}}, {"quantity": "reaction energy before anything leaves", "definition": "The energy of the path's end less that of the reactants apart.", "eV": {"r²SCAN+rVV10": -0.49, "CCSD(T) on a cluster": -0.51, "HSE06-D3(BJ)": -0.66, "rev-vdW-DF2": -0.53, "RPBE": -0.01, "ωB97M-V": -0.48}, "agreement": "The slab's 4 methods with dispersion agree on the sign, and span 0.18 eV, or 37% of r²SCAN+rVV10's value.", "zero_point_term_to_add_eV": {"r²SCAN+rVV10": -0.06}}, {"quantity": "desorption energy of what leaves", "definition": "The energy of the products apart less that of the path's end. It includes the surface's relaxation afterwards, and no barrier to it was searched for.", "eV": {"r²SCAN+rVV10": 0.06, "CCSD(T) on a cluster": 0.08, "HSE06-D3(BJ)": 0.08, "rev-vdW-DF2": 0.06, "RPBE": -0.04, "ωB97M-V": 0.09}, "agreement": "The slab's 4 methods with dispersion agree on the sign, and span 0.03 eV. RPBE, without dispersion, has the opposite sign to r²SCAN+rVV10.", "zero_point_term_to_add_eV": {"r²SCAN+rVV10": -0.05}}], "rate_constants": {"about": "log₁₀ of rates in s⁻¹ over one saddle at one site, by harmonic transition-state theory. Each takes its method's energies, and r²SCAN+rVV10's quantum vibrations of the atoms that the zero-point terms cover, with those under 50 cm⁻¹ raised to that. The spread is that of the methods with dispersion. It isn't the whole error, since tunnelling, other paths, anharmonic motion and the other atoms' entropy are left out. None is given where a barrier is too low for the theory, or from a molecule that the method binds by under 3kT. They haven't been checked against measurements, and aren't rates of growth or etching.", "tables": [{"of": "From the gas over the saddle. It's for a free site and an ideal gas at 1 Torr, and holds while adsorbed molecules mostly desorb again. None is given where they would mostly fill the site.", "rates": [{"celsius": 300, "log10_per_second": {"r²SCAN+rVV10": -14.3, "CCSD(T) on a cluster": -17.4, "HSE06-D3(BJ)": -13.5, "rev-vdW-DF2": -13.8, "RPBE": -18.9, "ωB97M-V": -17.4}, "spread_in_decades": 3.9}, {"celsius": 400, "log10_per_second": {"r²SCAN+rVV10": -11.9, "CCSD(T) on a cluster": -14.5, "HSE06-D3(BJ)": -11.2, "rev-vdW-DF2": -11.4, "RPBE": -15.8, "ωB97M-V": -14.5}, "spread_in_decades": 3.3}, {"celsius": 500, "log10_per_second": {"r²SCAN+rVV10": -10.1, "CCSD(T) on a cluster": -12.3, "HSE06-D3(BJ)": -9.5, "rev-vdW-DF2": -9.7, "RPBE": -13.4, "ωB97M-V": -12.3}, "spread_in_decades": 2.8}]}, {"of": "From intermediate 1 over the saddle. The molecule can desorb instead, so this doesn't rank gases by how readily they react.", "rates": [{"celsius": 300, "log10_per_second": {"r²SCAN+rVV10": -5.4, "CCSD(T) on a cluster": -9.0, "HSE06-D3(BJ)": -5.7, "rev-vdW-DF2": -4.6, "RPBE": null, "ωB97M-V": -9.1}, "spread_in_decades": 4.5}, {"celsius": 400, "log10_per_second": {"r²SCAN+rVV10": -2.7, "CCSD(T) on a cluster": -5.8, "HSE06-D3(BJ)": -3.0, "rev-vdW-DF2": -2.0, "RPBE": null, "ωB97M-V": -5.8}, "spread_in_decades": 3.8}, {"celsius": 500, "log10_per_second": {"r²SCAN+rVV10": -0.7, "CCSD(T) on a cluster": -3.4, "HSE06-D3(BJ)": -1.0, "rev-vdW-DF2": -0.1, "RPBE": null, "ωB97M-V": -3.5}, "spread_in_decades": 3.4}]}]}, "notes": ["Where two minima follow each other on the path, the saddle between them wasn't located. They can differ in conformation or in bonding."], "states": {"about": "All of these are r²SCAN+rVV10's, unless a key names another method. An atom's number is its place in the cell, and a bonded neighbour is any atom within about 1.3 times the sum of the covalent radii, which at a saddle can be a mere contact. Energies count from the surface before the step, with any arriving gas far away. An imaginary wavenumber is from DFT's curvature along a direction that the optimiser's model gave, so its size is a lower limit. Stiff vibrations are the harmonic ones above 1300 cm⁻¹, of the atoms around the reacting bonds alone. Bader's charges are left out where their basins were doubtful, and on a slab with covalent bonds between like atoms, where their signs can mislead. Löwdin's are on another scale, and are too positive by the electrons that their orbitals miss, as their mean shows. A slab's gap and edges are those of the whole thin slab at its k-points, surface states and underside included, so they aren't the material's own. Those points omit Γ, so they can overstate even the slab's gap, and serve only to compare states. Where a molecule has no bound empty level, its LUMO is a state of its box. The dipole is the whole cell's, and is positive where its positive end is on top.", "in_order": [{"state": "the surface before the step", "is": "a minimum", "lengths_Å": {"Sn11–H159": 1.72}, "stiff_vibrations_per_cm": [1851, 2051], "bonded_neighbours_Å": {"Sn11": "H159 1.72, Ge23 2.61, Ge27 2.61, Ge12 2.67", "H159": "Sn11 1.72"}, "loewdin_charges_e": {"Sn11": 0.34, "H159": -0.07, "mean of all atoms": 0.03}, "gap_eV": {"r²SCAN+rVV10": 1.78, "HSE06-D3(BJ)": 2.17}, "band_edges_from_the_vacuum_eV": {"r²SCAN+rVV10": {"highest_filled": -5.12, "lowest_empty": -3.34}, "HSE06-D3(BJ)": {"highest_filled": -5.29, "lowest_empty": -3.12}}, "dipole_e_Å": 0.19}, {"state": "the arriving gas", "is": "a molecule of SiH₂Cl₂", "lengths_Å": {"Si161–H164": 1.47}, "stiff_vibrations_per_cm": [2268, 2280], "bonded_neighbours_Å": {"Si161": "H164 1.47, H165 1.47, Cl162 2.04, Cl163 2.04", "H164": "Si161 1.47"}, "loewdin_charges_e": {"Si161": 0.97, "H164": -0.08, "mean of all atoms": 0.07}, "homo_lumo_gap_eV": {"r²SCAN+rVV10": 7.38, "HSE06-D3(BJ)": 8.03}}, {"state": "the path's start", "is": "a minimum", "energy_eV": -0.23, "lengths_Å": {"Si161–Sn11": 4.33, "H164–H159": 2.82, "Si161–H164": 1.48, "Sn11–H159": 1.72}}, {"state": "intermediate 1", "is": "a minimum", "energy_eV": -0.27, "lengths_Å": {"Si161–Sn11": 4.25, "H164–H159": 2.65, "Si161–H164": 1.47, "Sn11–H159": 1.72}, "stiff_vibrations_per_cm": [1837, 2053, 2265, 2280], "bonded_neighbours_Å": {"Sn11": "H159 1.72, Ge27 2.61, Ge23 2.61, Ge12 2.66", "H159": "Sn11 1.72", "Si161": "H164 1.47, H165 1.47, Cl163 2.04, Cl162 2.05", "H164": "Si161 1.47"}, "loewdin_charges_e": {"Sn11": 0.34, "H159": -0.1, "Si161": 0.93, "H164": -0.07, "mean of all atoms": 0.03}, "gap_eV": {"r²SCAN+rVV10": 1.78, "HSE06-D3(BJ)": 2.17}, "dipole_e_Å": 0.16}, {"state": "the saddle", "is": "a saddle", "energy_eV": 1.8, "lengths_Å": {"Si161–Sn11": 2.97, "H164–H159": 1.21, "Si161–H164": 1.64, "Sn11–H159": 2.07}, "angles_deg": {"H164–Si161–Sn11": 85, "H159–Sn11–Si161": 31, "Si161–H164–H159": 66, "Sn11–H159–H164": 169}, "imaginary_wavenumber_per_cm": 1073, "stiff_vibrations_per_cm": [1574, 1772, 2049, 2260], "bonded_neighbours_Å": {"Sn11": "H159 2.07, Ge23 2.61, Ge27 2.62, Ge12 2.68, Si161 2.97", "H159": "Si161 1.59, Sn11 2.07", "Si161": "H165 1.47, H159 1.59, H164 1.64, Cl163 2.06, Cl162 2.15, Sn11 2.97", "H164": "Si161 1.64"}, "loewdin_charges_e": {"Sn11": 0.24, "H159": 0.07, "Si161": 0.85, "H164": -0.08, "mean of all atoms": 0.03}, "gap_eV": {"r²SCAN+rVV10": 1.77, "HSE06-D3(BJ)": 2.16}, "dipole_e_Å": -0.01}, {"state": "the path's end", "is": "a minimum", "energy_eV": -0.49, "lengths_Å": {"Si161–Sn11": 2.57, "H164–H159": 0.74, "Si161–H164": 3.4, "Sn11–H159": 3.66}, "stiff_vibrations_per_cm": [2050, 2223, 4388], "bonded_neighbours_Å": {"Sn11": "Si161 2.57, Ge23 2.61, Ge27 2.62, Ge12 2.67", "H159": "H164 0.74", "Si161": "H165 1.48, Cl163 2.06, Cl162 2.06, Sn11 2.57", "H164": "H159 0.74"}, "loewdin_charges_e": {"Sn11": 0.19, "H159": 0.03, "Si161": 0.75, "H164": 0.04, "mean of all atoms": 0.03}, "gap_eV": {"r²SCAN+rVV10": 1.77, "HSE06-D3(BJ)": 2.17}, "dipole_e_Å": 0.1}, {"state": "the surface after the step", "is": "a minimum", "lengths_Å": {"Si161–Sn11": 2.57}, "stiff_vibrations_per_cm": [2055, 2218], "bonded_neighbours_Å": {"Sn11": "Si161 2.57, Ge23 2.61, Ge27 2.62, Ge12 2.67", "Si161": "H165 1.48, Cl163 2.06, Cl162 2.06, Sn11 2.57"}, "loewdin_charges_e": {"Sn11": 0.19, "Si161": 0.76, "mean of all atoms": 0.03}, "gap_eV": {"r²SCAN+rVV10": 1.77, "HSE06-D3(BJ)": 2.17}, "band_edges_from_the_vacuum_eV": {"r²SCAN+rVV10": {"highest_filled": -5.19, "lowest_empty": -3.42}, "HSE06-D3(BJ)": {"highest_filled": -5.38, "lowest_empty": -3.21}}, "dipole_e_Å": 0.08}, {"state": "the leaving gas", "is": "a molecule of H₂", "lengths_Å": {"H164–H159": 0.74}, "stiff_vibrations_per_cm": [4432], "bonded_neighbours_Å": {"H159": "H164 0.74", "H164": "H159 0.74"}, "loewdin_charges_e": {"H159": 0.04, "H164": 0.04, "mean of all atoms": 0.04}, "homo_lumo_gap_eV": {"r²SCAN+rVV10": 10.91, "HSE06-D3(BJ)": 11.49}}]}, "structures": {"about": "Positions in Å of the reacting groups and the atoms that hold them, with the vacuum along +z. The slab is periodic in its plane, so two bonded atoms may be printed a cell apart. The minima and saddles are r²SCAN+rVV10's.", "the path's start": "Sn11 8.72 8.02 15.53; Ge12 11.39 8.00 15.39; Ge23 8.08 5.93 14.09; Ge27 8.09 10.08 14.06; H159 8.13 8.09 17.15; Si161 9.26 5.56 19.05; Cl162 7.22 5.64 19.02; Cl163 9.87 3.68 19.55; H164 9.78 5.87 17.70; H165 9.74 6.50 20.07", "the saddle": "Sn11 8.73 7.97 15.50; Ge12 11.41 8.00 15.38; Ge23 8.09 5.89 14.06; Ge27 8.08 10.07 14.07; H159 8.62 8.53 17.49; Si161 7.28 7.89 18.08; Cl162 6.16 6.31 17.15; Cl163 7.80 6.83 19.77; H164 8.38 9.00 18.57; H165 6.28 8.96 18.01", "the path's end": "Sn11 8.74 8.00 15.52; Ge12 11.40 8.00 15.38; Ge23 8.10 5.93 14.06; Ge27 8.08 10.08 14.08; H159 10.36 9.77 18.28; Si161 7.80 7.54 17.87; Cl162 6.14 6.33 17.67; Cl163 9.22 6.51 18.94; H164 9.80 10.22 18.47; H165 7.38 8.69 18.70"}, "notes_on_the_results": {"doubts": ["Another proposed path, which might be lower, came to nothing in DFT. It reacted in another way first."]}, "run_times": ["relaxations with the learned potential PET-MAD and D3(BJ) (160 atoms): 27 s on 8 vCPUs (AMD EPYC).", "search for the step's paths with the learned potential PET-MAD and D3(BJ) (165 atoms): 6,572 s on 16 vCPUs (AMD EPYC).", "r²SCAN+rVV10 relaxation in our DFT code, with the learned potential PET-MAD choosing the steps, 5 runs (160 to 165 atoms): 96 to 201 s each on 16 vCPUs (AMD EPYC, Intel Xeon, Intel Xeon 6975P-C).", "r²SCAN+rVV10 single point in our DFT code, with a search for lower electronic states, 9 runs (160 to 165 atoms): 228 to 977 s each on 16 vCPUs (AMD EPYC, Intel Xeon).", "r²SCAN+rVV10 relaxation of a molecule in our DFT code, with the learned potential PET-MAD choosing the steps, 2 runs (2 to 5 atoms): 16 to 17 s each on 8 vCPUs (AMD EPYC).", "r²SCAN+rVV10 single point of a molecule in our DFT code, with a search for lower electronic states, 2 runs (2 to 5 atoms): 21 to 24 s each on 8 vCPUs (AMD EPYC).", "r²SCAN+rVV10 search for saddles and their ends in our DFT code, with the learned potential PET-MAD choosing the steps (165 atoms): 14,210 s on 16 vCPUs (AMD EPYC).", "rev-vdW-DF2 single point of a molecule in our DFT code, with a search for lower electronic states, 2 runs (2 to 5 atoms): 11 to 18 s each on 8 vCPUs (AMD EPYC, Intel Xeon).", "RPBE single point of a molecule in our DFT code, with a search for lower electronic states, 2 runs (2 to 5 atoms): 7 to 8 s each on 8 vCPUs (AMD EPYC, Intel Xeon).", "HSE06-D3(BJ) single point of a molecule in our DFT code, with a search for lower electronic states, 2 runs (2 to 5 atoms): 9 to 16 s each on 8 vCPUs (AMD EPYC).", "ωB97M-V single point of a molecule in our DFT code, with a search for lower electronic states, 2 runs (2 to 5 atoms): 42 to 54 s each on 8 vCPUs (AMD EPYC, Intel Xeon).", "rev-vdW-DF2 single point in our DFT code, with a search for lower electronic states (160 atoms): 245 s on 16 vCPUs (AMD EPYC).", "RPBE single point in our DFT code, with a search for lower electronic states (160 atoms): 249 s on 16 vCPUs (Intel Xeon).", "a run of our DFT code that needed more memory, 2 runs (160 atoms): 667 to 1,033 s each on 16 vCPUs (AMD EPYC, Intel Xeon).", "HSE06-D3(BJ) single point in our DFT code, with a search for lower electronic states (160 atoms): 2,155 s on 32 vCPUs (Intel Xeon).", "ωB97M-V single point in our DFT code, with a search for lower electronic states (160 atoms): 3,157 s on 32 vCPUs (AMD EPYC).", "rev-vdW-DF2 single points on 4 structures in our DFT code, with a search for lower electronic states (165 atoms): 1,049 s on 16 vCPUs (Intel Xeon).", "RPBE single points on 4 structures in our DFT code, with a search for lower electronic states (165 atoms): 2,224 s on 16 vCPUs (Intel Xeon).", "HSE06-D3(BJ) single points on 4 structures in our DFT code, with a search for lower electronic states (165 atoms): 170 s on one H100.", "ωB97M-V single points on 4 structures in our DFT code, with a search for lower electronic states (165 atoms): 512 s on one H100.", "r²SCAN+rVV10 force constants by finite differences in our DFT code, 5 runs (160 to 165 atoms): 1,401 to 4,100 s each on 16 vCPUs (AMD EPYC, Intel Xeon).", "r²SCAN+rVV10 force constants by finite differences in our DFT code, 2 runs (2 to 5 atoms): 44 to 58 s each on 8 vCPUs (AMD EPYC, Intel Xeon).", "single points of a molecule or a capped cluster in HSE06-D3(BJ), ωB97M-V, r²SCAN+rVV10, in a triple-zeta basis, in our DFT code, 7 runs (2 to 19 atoms): 3 to 43 s each on 8 vCPUs (AMD EPYC, AMD EPYC 9755, Intel Xeon).", "CCSD(T) of a molecule or a capped cluster in a triple-zeta basis, with MP2 in a quadruple-zeta one, in our DFT code (14 atoms): 44 s on 16 vCPUs (Intel Xeon).", "CCSD(T) of a molecule or a capped cluster in a triple-zeta basis, with MP2 in a quadruple-zeta one, in our DFT code, 2 runs (2 to 5 atoms): 3 to 5 s each on 8 vCPUs (AMD EPYC, Intel Xeon).", "CCSD(T) of a molecule or a capped cluster in a triple-zeta basis, with MP2 in a quadruple-zeta one, in our DFT code, 4 runs (17 to 19 atoms): 51 to 130 s each on 32 vCPUs (AMD EPYC)."]}